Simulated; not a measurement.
{"formula": "Mg6PtAu12", "space_group": "R-3", "property": "Mössbauer parameters", "of": {"nucleus": "197Au"}, "method": {"name": "r²SCAN", "program": "dft", "known_error": "Those of linear gold(I) were 11 to 38% too small, and those of square-planar gold(III) up to 1.9 mm/s off, most of all where the measured one is near zero."}, "notes": ["Spin–orbit coupling is left out, which can move the gradients at and beside Pt and Au. In our tests it moved some heavy elements' by next to nothing, and Bi's in Bi₂Se₃ by over half.", "Where the asymmetry is near 1, the signs and Vzz's axis say little.", "The line was fitted to shifts from −1.47 to +2.45 mm/s, so one outside that range may be further off."], "structure": {"cell": {"a": 9.95, "c": 11.833}, "sites": [["Mg", "18f", 0.0237, 0.4289, 0.7108], ["Pt", "3a", 0, 0, 0], ["Au", "18f", 0.0328, 0.1848, 0.8158], ["Au", "18f", 0.0534, 0.8438, 0.41]], "relaxed_in": "r²SCAN", "starting_structure": "a calculated one from the Alexandria database"}, "values": {"sites": {"Au1": {"isomer_shift_mm_per_s": null, "quadrupole_splitting_mm_per_s": -2.56, "Vzz_1e21_V_per_m2": -22.1, "asymmetry": 0.76, "Vzz_axis": "towards a neighbouring Pt"}, "Au2": {"isomer_shift_mm_per_s": null, "quadrupole_splitting_mm_per_s": 2.31, "Vzz_1e21_V_per_m2": 19.3, "asymmetry": 0.91, "Vzz_axis": "at 68° to its shortest bond (to Au)"}}}, "ground_state": {"method": "r²SCAN", "program": "dft", "energy_above_hull_meV_per_atom": 60, "magnetic_order": "none"}, "notes_on_the_results": {"notes": ["The parameters are for atoms at rest. Velocities are for the γ ray of 77.3 keV. The splitting has the sign of eQVzz, for the ground level's tabulated quadrupole moment Q of +547 mb (Stone, IAEA, INDC(NDS)-0833, 2021). A site's number counts its element's sites in the structure's order.", "At Au1 the isomer shift comes out as +2.24 mm/s.", "At Au2 the isomer shift comes out as +2.55 mm/s.", "By Löwdin's projections in the DFT code, Au1's d orbitals hold 9.80 electrons, and dxy + dx²−y² − (dxz + dyz)/2 − dz² is +0.04, with z along the axis of Vzz; Au2's d orbitals hold 9.81 electrons, and dxy + dx²−y² − (dxz + dyz)/2 − dz² is −0.04, with z along the axis of Vzz. These counts move charge from anions to cations, so they compare only between sites with like neighbours, and to about 0.03 electron. A positive imbalance makes Vzz more positive, but uneven p orbitals, which aren't counted, often outweigh it.", "The isomer shift is against a source in Pt, from the density at the nucleus by a straight line that is fitted to the measured shifts of 12 sites. It misses those by nearly a fifth of their range, so the shift isn't given as a value."]}, "run_times": {"this_property": ["r²SCAN single point with electric field gradients (19 atoms, 648 k-points): 37 s on 16 vCPUs (Intel Xeon).", "r²SCAN single point with electric field gradients on a coarser k-mesh as a check (19 atoms, 250 k-points): 66 s on 4 vCPUs (Intel Xeon).", "r²SCAN single point (19 atoms, 250 k-points): 35 s on 16 vCPUs (Intel Xeon).", "Together these used 24 vCPU-minutes."]}}